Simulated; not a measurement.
{"formula": "Sc3FeGa5", "space_group": "Amm2", "property": "relaxed structure and formation energy", "method": {"name": "r²SCAN", "program": "dft", "known_error": "On magnetic metals in our tests, it missed measured formation enthalpies by 0.08 eV per atom and volumes by 2% on average. Its competing phases and elements may have used any of our builds. Put on one zero, their energies agreed within 0.13 meV per atom in nine of ten, but about one magnetic run in fifty ended in another state."}, "notes": ["A learned potential took the relaxation's first steps, and DFT finished it. No distortion of lower symmetry was looked for, except any that an order of spins or orbitals brings, so the crystal may be unstable against one.", "The hull is built from a list of measured and predicted phases of these elements, in the same method. Most of those were relaxed by a learned potential and then loosely by DFT, which in a few left the potential's cell as it was.", "In our tests the cohesive energies of 22 transition metals missed by 0.4 eV per atom on average, and a compound carries its elements' errors in proportion.", "The states at the Fermi level are averaged over about 0.1 eV.", "A label such as Sc1 counts that element's sites, in the structure's order.", "The formation energy is relative to hcp Sc (ferromagnetic in r²SCAN, unlike the real metal; the moments lower that metal by about 40 meV per Sc atom), ferromagnetic bcc Fe and α-Ga.", "Our list of phases has no other structure of this formula, so none was compared.", "r²SCAN puts the magnetic metals Cr, Fe and Co too low in energy beside many of their compounds, so one that has been made can seem unstable, most of all where that element is among its competing phases. In our tests, the formation energies of CoSb, Co₂P, Zr₂Co, HfCo₂, FeGe, FeSi and Cr₃Si lay about 0.1 to 0.2 eV per atom above measured ones, but those of Pt's alloys with Cr or Fe (CrPt₃, FePt, FePt₃ and Fe₃Pt) lay about as far below.", "r²SCAN can give a metal moments that are too large, or that the real one lacks, and can choose the wrong order."], "caution": "Some of these results are doubtful; see the notes after them.", "values": {"formation_energy_eV_per_atom": -0.547, "energy_above_hull_meV_per_atom": 35, "cohesive_energy_eV_per_atom": 3.99, "band_gap_eV": 0.0, "states_at_fermi_level_per_eV_per_atom": 0.42, "unenhanced_sommerfeld_coefficient_mJ_per_K2_per_mol_of_atoms": 0.99, "density_g_per_cm3": 5.78, "volume_Å3_per_atom": 17.22, "magnetic_order": "ferromagnetic", "kind_of_order_is_decided_in_this_method": false, "net_moment_μB_per_formula_unit": 1.75, "dimensions_of_bonding": 3, "is_polar": true, "nearest_neighbours_Å": {"Fe–Ga": 2.48, "Ga–Ga": 2.59, "Sc–Ga": 2.78}, "neighbours": {"Sc1": "10 Ga (5 at 2.78 to 2.96 and 5 at 3.36 to 3.50 Å), 2 Fe at 2.90 Å and 4 Sc (2 at 3.35 and 2 at 3.56 Å)", "Sc2": "9 Ga at 2.80 to 3.03 Å, 2 Fe at 3.22 Å and 4 Sc (1 at 3.35, 2 at 3.36 and 1 at 3.56 Å)", "Fe": "6 Ga (2 at 2.48, 2 at 2.51 and 2 at 2.69 Å) and 6 Sc (2 at 2.90 and 4 at 3.22 Å)", "Ga1": "2 Fe at 2.48 Å, 4 Ga at 2.67 Å and 3 Sc (2 at 2.80 and 1 at 2.96 Å)", "Ga2": "5 Ga (4 at 2.59 to 2.67 and 1 at 3.10 Å), 1 Fe at 2.69 Å and 6 Sc (2 at 3.00, 2 at 3.03 and 2 at 3.36 Å)", "Ga3": "1 Fe at 2.51 Å, 2 Ga at 2.59 and 2.60 Å and 6 Sc (2 at 2.78, 2 at 2.82 and 2 at 2.91 Å)"}, "lowest_mixture_of_other_formulas": [{"formula": "Sc3Ga5", "space_group": "Pnma", "share_of_atoms": 0.889, "formation_energy_eV_per_atom": -0.655, "structure_is_from": "the Materials Project"}, {"formula": "Fe", "share_of_atoms": 0.111}], "energy_above_that_mixture_meV_per_atom": 35}, "structure": {"cell": {"a": 4.055, "b": 11.824, "c": 6.465}, "sites": [["Sc", "2a", 0, 0, 0], ["Sc", "4d", 0, 0.211, 0.3466], ["Fe", "2b", 0.5, 0, 0.3209], ["Ga", "2a", 0, 0, 0.542], ["Ga", "4e", 0.5, 0.1311, 0.6618], ["Ga", "4e", 0.5, 0.1574, 0.0605]], "relaxed_in": "r²SCAN", "before_relaxation": {"source": "a guess, made by putting other elements into another crystal's structure, and relaxing or resizing it with learned potentials", "space_group": "Amm2", "cell": {"a": 4.086, "b": 11.804, "c": 6.388}, "sites": [["Sc", "2a", 0, 0, 0], ["Sc", "4d", 0, 0.2122, 0.3533], ["Fe", "2b", 0.5, 0, 0.3273], ["Ga", "2a", 0, 0, 0.5403], ["Ga", "4e", 0.5, 0.1313, 0.664], ["Ga", "4e", 0.5, 0.1556, 0.0667]]}}, "notes_on_the_results": {"notes": ["The relaxed crystal is itself among the listed phases, one built by analogy with a form of Sc₃CoGa₅.", "The magnetic order is undecided, since the lowest states are too close to rank with confidence."]}, "run_times": {"relaxation_and_ground_state": ["The learned potential PET-OMat, first guess at the structure, which DFT may not use (9 atoms): 11 s on 4 vCPUs (AMD EPYC).", "r²SCAN single point, 9 runs (9 atoms): from 15 s (224 k-points, light settings) to 36 s (324 k-points, spin-polarised, light settings) on 4 vCPUs (AMD EPYC), summing to 4.2 min.", "r²SCAN single point, 12 runs (spin-polarised): from 12 s (9 atoms, 384 k-points, light settings) to 1.7 min (36 atoms, 96 k-points, light settings) on 16 vCPUs, summing to 6.4 min.", "r²SCAN relaxation, 2 runs (spin-polarised): 32 s (18 atoms, 120 k-points, 5 steps) and 35 s (9 atoms, 240 k-points, 8 steps) on 16 vCPUs (AMD EPYC).", "r²SCAN single point with band energies (9 atoms, 576 k-points, bands at 237 k-points, spin-polarised): 39 s on 16 vCPUs (AMD EPYC).", "Together these used 2.5 vCPU-hours."]}}